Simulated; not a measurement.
{"material": "amorphous SiO₂/largely crystalline HfO₂ with an oxide layer of 75% Ge and 25% Ta", "family": "dipole layers between amorphous silica and largely crystalline hafnia", "design": {"dopant": "Ta", "codopant": "Ge", "share": 75}, "added_cations_1e14_per_cm2": {"Ge": 5.44, "Ta": 1.81}, "method": "Learned potentials made this structure. NEP89 quenched the two films, and PET-MAD relaxed them, and then, with every mass set to 25 u, melted the middle of the stack at 5000 K, held it at 3200 K for 4.5 ps, cooled it to 1400 K in 9 ps and then to 100 K, and relaxed it. r²SCAN at 500 eV (PAW, Γ point, dipole correction) then relaxed it for up to 12 steps, towards 0.12 eV/Å. Atoms tagged 0 stayed where the potentials put them, and those tagged 2 moved as one body. The undoped stacks' and crystalline oxides' values were calculated beforehand in the DFT code, with the same PAW files. A threshold shift is the vacuum step of a blank, which is the same stack with a layer of HfO₂, less this stack's.", "check_against_measurements": "This method missed its check: for six elements, differences between mean shifts were 0.32 V off, where 0.25 was allowed and predicting no change gives 0.44. That supports a large change's direction, and not its size. The other quantities are unchecked. No measured shift was compared for Ge.", "limits": "There is no silicon channel, gate metal or fixed charge, and the layer was put at the interface by hand. The potentials have no explicit long-range electrostatics. PET-MAD's energies favour large dipoles more than r²SCAN's do, so it probably exaggerates differences between layers. The slab's free faces can set its gap. The melt's height is fixed by an assumed volume for each oxide, which the added thickness mostly repeats.", "note": "This is one small glass. Its step scatters from glass to glass by 0.6 to 1.2 V, depending on the layer, so only the mean of many is a prediction. A state's shares are as the DFT code divides it among the atoms, and another division would give other shares.", "zero_of_the_shifts": "The blank only adds HfO₂ to HfO₂, which should shift nothing, yet its vacuum step lies 0.26 ± 0.05 V from that of the stack with no layer, for an unknown cause. So the zero of these shifts is unsure by about that much, and those from the blank were mostly more negative than the measured ones. This layer's mean shift is negative from the blank and positive from the stack with no layer, so the calculation doesn't show which way it moves a threshold.", "threshold_shift_of_all_cells_V": {"mean": -0.209, "standard_error": 0.072, "cells": 126, "mean_from_the_stack_with_no_layer": 0.06}, "r2SCAN": {"vacuum_step_hafnia_less_silica_eV": -1.889, "slab_gap_eV": 3.946, "highest_filled_state_shares": {"O": 0.96, "Si": 0.03, "Hf": 0.0, "Ta": 0.0, "Ge": 0.0}, "lowest_empty_state_shares": {"O": 0.47, "Si": 0.01, "Hf": 0.12, "Ta": 0.26, "Ge": 0.14}, "threshold_shift_V": 0.249, "largest_force_left_eV_per_angstrom": 0.071, "dopants": {"Ge": {"effective_coordination_number": 4.29, "oxygen_bond_angstrom": 1.791, "share_of_its_oxygens_on_Si": 0.33, "share_of_its_oxygens_on_Hf": 0.43}, "Ta": {"effective_coordination_number": 4.02, "oxygen_bond_angstrom": 1.881, "share_of_its_oxygens_on_Si": 0.25, "share_of_its_oxygens_on_Hf": 0.5}}, "Si_O_Si_bridges": 44, "oxygens_on_one_Si": 8, "O_O_bonds": 0}, "HSE06_on_that_structure": {"vacuum_step_hafnia_less_silica_eV": -2.018, "slab_gap_eV": 5.137}, "structure_from_the_learned_potentials": {"cell_angstrom": [10.5, 10.5, 29.0], "elements": "O O Si O Si O Si O O O O Si O Si O O Si O O O O O O Si O O O O Si O O O Si Si Si O O Si O O Si O Si O O Si Si O O Si O Si Si O Si Si O O O O O O O O O O O Si O O Si Si O O Hf Hf O O O Hf Hf O O O O Hf Hf O Hf O Hf Hf O O O O O O O Hf Hf O O O O O O O O O Hf Hf O O O Hf Hf O O Hf O Hf O O O O Hf O Hf Hf O Hf Hf O O O O O Hf O Hf O O O O Ta O O O O Ta O Ge Ge O O Ge O O Ge O O O O O O O Ge Ge", "tags": "0000110011101101010100000011000010000101101100111010111101000110010010101112212211121221222121112122111121111221121212222122211122211222121212211111111111111111111111111", "positions_angstrom": [[2.664, 7.051, 7.335], [5.564, 3.476, 7.807], [6.219, 0.589, 6.837], [2.446, 10.055, 8.747], [2.772, 4.562, 13.531], [6.136, 1.975, 10.406], [6.163, 3.412, 6.306], [1.375, 8.033, 5.302], [9.286, 8.992, 12.08], [6.973, 6.826, 10.024], [0.188, 6.826, 11.863], [8.824, 4.387, 7.124], [3.177, 7.832, 14.241], [5.436, 3.252, 11.213], [7.292, 1.156, 7.949], [1.126, 5.326, 10.075], [5.41, 6.345, 5.813], [4.344, 6.727, 9.793], [6.736, 7.254, 5.503], [0.045, 10.052, 9.945], [0.376, 8.959, 7.554], [8.032, 5.595, 7.804], [9.531, 3.603, 8.364], [0.558, 3.048, 8.386], [3.46, 4.846, 8.385], [6.916, 9.828, 6.102], [6.027, 4.777, 11.148], [8.517, 2.445, 10.192], [0.179, 8.973, 5.956], [4.008, 6.889, 5.119], [3.392, 2.081, 8.407], [5.607, 4.732, 5.489], [1.124, 3.995, 10.99], [7.649, 8.38, 6.294], [3.836, 6.4, 8.262], [9.908, 4.815, 5.984], [5.872, 1.86, 5.84], [9.384, 10.219, 11.049], [5.21, 6.528, 7.411], [1.428, 7.885, 9.741], [9.168, 2.543, 11.664], [7.77, 8.082, 7.905], [5.625, 6.353, 10.79], [9.529, 6.895, 9.49], [9.162, 8.438, 5.657], [3.307, 0.58, 7.784], [8.051, 6.826, 8.853], [9.758, 1.034, 11.956], [10.212, 3.759, 11.744], [0.934, 4.253, 5.878], [2.272, 3.992, 12.101], [4.21, 3.451, 8.67], [7.428, 1.365, 9.613], [0.284, 8.001, 14.124], [1.067, 9.266, 8.975], [9.77, 7.672, 12.884], [0.987, 2.714, 5.257], [4.153, 3.431, 10.281], [1.383, 4.032, 7.408], [1.86, 5.415, 5.245], [4.829, 0.07, 7.533], [1.172, 2.828, 9.859], [7.964, 10.457, 10.264], [2.594, 0.757, 6.329], [7.766, 3.491, 6.325], [8.21, 2.756, 12.962], [0.278, 0.039, 5.449], [2.464, 6.873, 5.715], [6.512, 1.243, 14.312], [0.528, 1.597, 7.638], [0.42, 6.751, 10.278], [1.073, 1.298, 6.108], [4.097, 5.426, 13.513], [8.803, 10.382, 14.82], [8.706, 5.201, 19.625], [2.463, 8.694, 23.461], [0.992, 8.697, 22.067], [5.322, 1.296, 18.206], [8.963, 8.705, 21.86], [2.464, 1.692, 23.46], [8.764, 8.655, 19.783], [10.126, 10.25, 20.194], [5.503, 3.458, 15.739], [1.317, 10.445, 23.881], [1.336, 3.31, 16.697], [2.464, 5.19, 23.458], [10.38, 3.443, 22.345], [8.18, 2.418, 16.144], [7.717, 5.196, 23.445], [3.762, 6.943, 23.83], [5.126, 6.945, 22.355], [4.085, 1.703, 19.705], [3.76, 10.443, 23.836], [7.96, 3.265, 18.799], [10.112, 5.204, 18.134], [2.619, 0.275, 19.388], [8.963, 1.695, 21.863], [0.45, 1.809, 18.86], [0.995, 5.193, 22.062], [5.124, 10.444, 22.357], [3.864, 4.992, 19.669], [1.873, 8.475, 18.918], [7.504, 5.663, 17.98], [8.472, 7.608, 15.872], [3.709, 8.698, 21.875], [4.96, 8.83, 18.302], [7.491, 0.133, 19.624], [5.056, 3.444, 20.293], [5.97, 6.577, 14.961], [6.239, 8.696, 22.061], [5.128, 3.444, 22.354], [0.968, 3.73, 18.669], [10.079, 3.63, 20.235], [6.241, 1.693, 22.068], [5.511, 8.969, 14.052], [10.382, 6.945, 22.343], [0.756, 6.927, 18.203], [9.014, 6.948, 23.813], [6.571, 10.442, 23.879], [7.716, 8.696, 23.446], [8.967, 5.196, 21.86], [3.582, 8.932, 19.801], [1.316, 3.445, 23.881], [9.012, 10.447, 23.823], [3.713, 1.691, 21.874], [2.859, 3.207, 19.109], [0.828, 10.355, 18.384], [4.634, 6.988, 20.16], [7.718, 1.693, 23.451], [10.378, 10.447, 22.348], [3.761, 3.44, 23.83], [7.062, 3.963, 16.87], [8.968, 1.628, 19.479], [6.241, 5.196, 22.06], [6.572, 3.448, 23.876], [1.319, 6.942, 23.876], [7.466, 6.939, 20.128], [9.012, 3.446, 23.816], [8.558, 9.407, 16.562], [3.713, 5.19, 21.874], [6.117, 6.998, 18.628], [0.995, 1.696, 22.066], [6.573, 6.946, 23.874], [4.96, 10.38, 20.316], [9.29, 0.451, 17.754], [8.591, 1.7, 14.534], [1.585, 0.494, 16.549], [1.546, 5.387, 14.207], [4.134, 0.979, 15.039], [7.401, 8.651, 18.212], [1.685, 2.023, 15.494], [10.0, 8.607, 17.994], [5.572, 10.356, 15.002], [7.714, 6.455, 14.824], [10.04, 6.978, 20.097], [8.472, 6.79, 13.281], [6.164, 10.249, 18.4], [1.487, 7.046, 16.425], [2.002, 5.582, 19.129], [1.67, 7.075, 14.707], [0.092, 2.01, 14.569], [6.551, 10.152, 16.519], [3.024, 3.131, 14.422], [4.984, 5.388, 18.121], [8.03, 4.861, 15.413], [5.058, 2.817, 12.714], [5.41, 7.232, 12.119], [4.996, 2.47, 14.422], [4.784, 7.171, 13.767]]}, "structure_after_r2SCAN": {"cell_angstrom": [10.5, 10.5, 29.0], "elements": "O O Si O Si O Si O O O O Si O Si O O Si O O O O O O Si O O O O Si O O O Si Si Si O O Si O O Si O Si O O Si Si O O Si O Si Si O Si Si O O O O O O O O O O O Si O O Si Si O O Hf Hf O O O Hf Hf O O O O Hf Hf O Hf O Hf Hf O O O O O O O Hf Hf O O O O O O O O O Hf Hf O O O Hf Hf O O Hf O Hf O O O O Hf O Hf Hf O Hf Hf O O O O O Hf O Hf O O O O Ta O O O O Ta O Ge Ge O O Ge O O Ge O O O O O O O Ge Ge", "tags": "0000110011101101010100000011000010000101101100111010111101000110010010101112212211121221222121112122111121111221121212222122211122211222121212211111111111111111111111111", "positions_angstrom": [[2.664, 7.051, 7.335], [5.564, 3.476, 7.807], [6.219, 0.589, 6.837], [2.446, 10.055, 8.747], [2.697, 4.621, 13.527], [6.119, 1.992, 10.41], [6.163, 3.412, 6.306], [1.375, 8.033, 5.302], [9.233, 9.006, 12.04], [6.956, 6.827, 10.018], [0.156, 6.838, 11.86], [8.824, 4.387, 7.124], [3.101, 7.877, 14.22], [5.408, 3.266, 11.205], [7.292, 1.156, 7.949], [1.076, 5.339, 10.054], [5.41, 6.345, 5.813], [4.324, 6.739, 9.792], [6.736, 7.254, 5.503], [0.021, 10.073, 9.92], [0.376, 8.959, 7.554], [8.032, 5.595, 7.804], [9.531, 3.603, 8.364], [0.558, 3.048, 8.386], [3.46, 4.846, 8.385], [6.916, 9.828, 6.102], [6.009, 4.786, 11.14], [8.496, 2.459, 10.174], [0.179, 8.973, 5.956], [4.008, 6.889, 5.119], [3.392, 2.081, 8.407], [5.607, 4.732, 5.489], [1.088, 4.016, 10.976], [7.649, 8.38, 6.294], [3.836, 6.4, 8.262], [9.908, 4.815, 5.984], [5.872, 1.86, 5.84], [9.358, 10.235, 11.019], [5.21, 6.528, 7.411], [1.41, 7.905, 9.757], [9.14, 2.548, 11.645], [7.77, 8.082, 7.905], [5.606, 6.359, 10.779], [9.507, 6.925, 9.493], [9.162, 8.438, 5.657], [3.307, 0.58, 7.784], [8.036, 6.826, 8.849], [9.741, 1.047, 11.927], [10.186, 3.759, 11.744], [0.934, 4.253, 5.878], [2.235, 4.064, 12.084], [4.21, 3.451, 8.67], [7.404, 1.38, 9.606], [0.217, 8.058, 14.088], [1.058, 9.278, 8.973], [9.716, 7.695, 12.85], [0.987, 2.714, 5.257], [4.125, 3.438, 10.278], [1.383, 4.032, 7.408], [1.86, 5.415, 5.245], [4.829, 0.07, 7.533], [1.164, 2.838, 9.863], [7.93, 10.478, 10.264], [2.594, 0.757, 6.329], [7.766, 3.491, 6.325], [8.138, 2.754, 12.912], [0.278, 0.039, 5.449], [2.464, 6.873, 5.715], [6.377, 1.309, 14.29], [0.528, 1.597, 7.638], [0.394, 6.77, 10.274], [1.073, 1.298, 6.108], [4.03, 5.475, 13.535], [8.641, 10.407, 14.761], [8.538, 5.233, 19.547], [2.25, 8.718, 23.386], [0.78, 8.721, 21.992], [5.111, 1.299, 18.111], [8.75, 8.729, 21.785], [2.252, 1.716, 23.385], [8.586, 8.679, 19.703], [9.923, 10.285, 20.132], [5.35, 3.482, 15.734], [1.104, 10.469, 23.806], [1.232, 3.282, 16.635], [2.251, 5.214, 23.383], [10.168, 3.467, 22.27], [8.058, 2.45, 16.128], [7.505, 5.22, 23.37], [3.549, 6.967, 23.756], [4.914, 6.968, 22.28], [3.901, 1.728, 19.628], [3.548, 10.467, 23.761], [7.773, 3.301, 18.741], [9.947, 5.23, 18.054], [2.44, 0.298, 19.32], [8.751, 1.718, 21.788], [0.252, 1.834, 18.779], [0.783, 5.217, 21.987], [4.912, 10.468, 22.282], [3.686, 5.016, 19.591], [1.677, 8.496, 18.903], [7.359, 5.712, 17.906], [8.428, 7.603, 15.848], [3.496, 8.722, 21.8], [4.778, 8.863, 18.223], [7.291, 0.165, 19.529], [4.874, 3.462, 20.22], [5.903, 6.695, 14.961], [6.026, 8.719, 21.986], [4.915, 3.467, 22.28], [0.795, 3.745, 18.577], [9.894, 3.655, 20.16], [6.028, 1.716, 21.993], [5.385, 9.04, 13.943], [10.17, 6.968, 22.268], [0.591, 6.954, 18.132], [8.801, 6.972, 23.738], [6.358, 10.466, 23.804], [7.503, 8.72, 23.372], [8.754, 5.22, 21.785], [3.403, 8.955, 19.727], [1.104, 3.468, 23.806], [8.8, 10.471, 23.748], [3.5, 1.715, 21.799], [2.66, 3.232, 19.096], [0.657, 10.381, 18.326], [4.449, 7.014, 20.081], [7.506, 1.717, 23.376], [10.166, 10.471, 22.273], [3.548, 3.464, 23.756], [6.929, 4.005, 16.813], [8.783, 1.653, 19.405], [6.028, 5.22, 21.986], [6.359, 3.472, 23.801], [1.107, 6.966, 23.801], [7.275, 6.971, 20.059], [8.799, 3.47, 23.741], [8.399, 9.422, 16.496], [3.5, 5.214, 21.799], [5.941, 7.022, 18.548], [0.782, 1.719, 21.991], [6.36, 6.97, 23.799], [4.766, 10.411, 20.25], [9.111, 0.459, 17.689], [8.456, 1.73, 14.512], [1.44, 0.484, 16.506], [1.465, 5.433, 14.204], [3.977, 1.005, 14.976], [7.231, 8.667, 18.132], [1.585, 1.995, 15.431], [9.835, 8.638, 17.938], [5.431, 10.408, 14.914], [7.641, 6.488, 14.781], [9.851, 6.997, 20.026], [8.411, 6.82, 13.246], [5.982, 10.272, 18.295], [1.39, 7.117, 16.389], [1.84, 5.599, 19.022], [1.592, 7.127, 14.672], [-0.024, 1.994, 14.537], [6.39, 10.168, 16.439], [2.935, 3.18, 14.397], [4.838, 5.391, 18.06], [7.893, 4.87, 15.333], [4.985, 2.865, 12.701], [5.372, 7.231, 12.109], [4.833, 2.527, 14.398], [4.708, 7.221, 13.738]]}, "run_times": ["melt and quench of 2 cells with the learned potential PET-MAD, 64 runs (169 atoms): 2,138 to 6,758 s each on 4 vCPUs (AMD EPYC, Intel Xeon).", "r²SCAN relaxation, 127 runs (169 atoms): 109 to 902 s each on 16 vCPUs (AMD EPYC, Intel Xeon).", "HSE06 single point, 4 runs (169 atoms): 449 to 876 s each on 16 vCPUs (AMD EPYC, Intel Xeon)."]}